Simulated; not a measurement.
{"film": "amorphous In–Ga–Zn oxide (In:Ga:Zn = 1:3:6)", "defect": "one H in an oxygen vacancy", "method": "Plane-wave PAW DFT in VASP 6.6.1, with the potentials In_d, Ga_d_GW, Zn, O and H, at 450 eV, in a periodic amorphous cell of about 72 metal atoms, made self-consistent at the one k-point (¼, ¼, ¼). Each run begins with a rough one in PBEsol, which in a charged cell gives a BRMIX warning, as it starts from neutral atoms. Every run is a single point at a structure that r²SCAN relaxed in our DFT code, in a cell that a learned potential had quenched. A defect's structure is a minimum from a search about one site. It needn't be the lowest there, nor its charge the stable one. The cell has one defect for about 100 O, and a uniform background cancels any charge. Its O are matched to the perfect film's by the least movement, which also names any vacant site, and a distance from the defect is from the nearest of that site and its H. r²SCAN and LAK are meta-GGAs, and HSE06 is a screened hybrid. A shift is a core electron's binding energy, as XPS sees it, less its element's mean in the perfect cell. An initial-state shift has no hole, and is that of the depth of r²SCAN's 1s level, for the metals too. A shift with the hole comes from the cost in total energy of taking an electron from one atom's O 1s, In 3d, Ga 2p or Zn 2p shell and out of the cell, while the valence electrons relax, without spin, and the atoms and the other core electrons are held. That cost less the 1s level's depth is set against its mean over eight O, or two atoms of that metal, drawn at random from the perfect cell, and the difference is added to the initial-state shift. A defect's cell is aligned with the perfect one on the levels of the half of the atoms that lie furthest from the defect. The atoms described are any hydroxyl's O, the nearest metal to any H on metal and, where electrons are trapped, the nearby metal or pair of metals whose spheres gain most s electrons in r²SCAN. Beside an H, those must also match the metals that hold the electrons in our DFT code. If that leaves no O or no metal, the most changed one is added, which is that within 4 Å whose 1s level the defect moves most, up or down. In, Ga and Zn count as bonded to O within 2.65, 2.35 and 2.5 Å, and to H within 2.45, 2.2 and 2.25, and H to O within 1.3.", "film's_making": "The film is modelled by 8 cubic, periodic and stoichiometric cells of 154 atoms, with no surface and no hydrogen of their own. A learned potential cooled each from a melt, at 10 K/ps from 1,900 to 700 K, at no pressure. r²SCAN relaxed the cells to zero pressure, though a cube keeps a shear stress of about 1 GPa, and aged them: it put a vacancy (neutral, and +2) or a proton at each O, or a hydride beside each metal atom, relaxed, undid that and relaxed again, and kept any form that was over 0.04 eV lower with no O–O or metal–metal bond. A wider search can still find lower ones. A sputtered or ALD film isn't made so, and its structure may differ.", "known_errors": "An initial-state shift can have the wrong sign beside a defect: in our first 450 or so defects, r²SCAN's hole added 0.4 to 1.0 eV at a hydroxyl, and took 0.3 to 1.0 eV from a metal with trapped electrons, 0.2 ± 0.1 from a hydride's metal and 0.1 ± 0.2 from an O beside a vacancy. Beside a charged defect that was alone, with no free carriers, the shifts would be roughly 0.2 eV higher for each positive charge and lower for each negative one, which can be 100% of them, and that isn't added. The few drawn atoms leave the zero of the shifts with a hole unsure by about 0.04 eV, or 8% of a shift of 0.5 eV. In five defects' cells, a cutoff of 600 eV or four k-points moved r²SCAN's shifts by at most 0.01 eV, or 2% of their mean size. Between gases, such shifts were within about 5% of those of PySCF with all electrons, though each metal had only two or three gases. No larger cell was tried, and no second code has repeated a film.", "lab_check": "Against hydroxyls' measured O 1s shifts in eight crystalline hydroxides and oxyhydroxides, r²SCAN's were 14% (0.16 eV) off on average, mostly too small, which passes our bar of 25%. LAK's and HSE06's were 12% off. In amorphous InGaZnO₄, ZnGa₂O₄ and ZnAl₂O₄, seven separations of O 1s from a metal's line, less the same in that metal's own oxide, were 92% (0.23 eV) off in r²SCAN, which misses that bar, though the sources themselves scatter by 0.1 to 0.3 eV. The shifts of metal–metal bonds in GaSe and InSe had the right sign and were 33% too small, but are too few for a test. No shift at a vacancy or a hydride was checked.", "series": "XPS shifts: single H atoms in oxygen vacancies in amorphous In–Ga–Zn oxide (In:Ga:Zn = 1:3:6)", "cell": {"name": "cell 5, site 106, from a later search", "atoms_with_no_defect": "In7 Ga21 Zn42 O84", "side_Å": 12.36, "film's_density_g/cm³": 5.44}, "charge": "−1", "hydrogen_is": "H on metal", "metals_about_the_vacant_site_in_the_perfect_film": "GaZn3", "atoms_within_4_Å_of_the_defect_or_described_below,_by_their_numbers_in_this_cell,_xyz_in_Å": "the vacant site: -1.72 1.32 -0.84; H 153: 0.00 0.00 0.00; Ga 24: -2.90 1.90 -1.49; Zn 28: -1.53 -0.32 -0.74; Zn 29: -1.44 1.89 0.74; In 3: 1.58 0.98 -0.26; O 92: -2.12 -1.04 0.98; O 110: 0.29 2.66 0.05; O 118: -1.87 2.91 -2.89; Zn 67: -0.34 3.36 -1.72; O 103: -0.43 -1.98 -1.75; O 86: 1.30 0.53 -2.34; O 91: 2.78 -0.77 0.12; O 114: -3.96 3.21 -0.64; O 93: -2.84 -1.04 -2.24; O 143: 2.00 1.04 1.94; O 102: 0.48 -1.50 2.56; O 147: -4.20 1.08 -2.55; Zn 56: 0.49 0.40 3.01; Ga 17: 0.97 -1.23 -2.66; Zn 39: 1.98 -2.07 1.42; O 126: -1.31 1.17 2.70; Zn 52: -1.11 -2.51 1.79; O 129: -1.85 3.61 1.75; Zn 51: -2.85 4.45 0.30; Ga 11: -2.67 -0.07 2.42; O 79: -1.08 4.92 -0.67; O 111: -4.14 0.96 1.89; Zn 44: 0.70 -3.59 -1.17; Zn 30: -4.82 -0.68 -2.10; O 122: 1.18 -3.68 0.71; O 144: 2.23 -2.48 -2.11; O 96: 3.27 2.13 -0.80", "about_this_form": ["Its H is bonded as at charge +1, and metals nearby trap the two further electrons. Except in Ga-rich films with no In, such forms nearly always lie over their site's form at +1 in HSE06, even with the Fermi level at the conduction edge."], "atoms": [{"line": "O 1s of atom 86", "is": "the most changed O within 4 Å", "neighbours_(and_how_many_O_each_metal_has)": "Ga at 1.82 Å (4 O), Zn at 1.92 Å (4 O), In at 2.15 Å (5 O)", "from_the_defect_Å": 2.73, "in_the_perfect_film": "Ga at 1.84 Å (4 O), Zn at 1.96 Å (4 O), In at 2.12 Å (5 O)", "moved_from_there_Å": 0.2, "initial-state_shift_in_r²SCAN_eV": -0.41, "of_which_the_change_from_the_perfect_film_eV": -0.36, "shift_with_the_hole_eV": {"r²SCAN": -0.35, "LAK": -0.32, "HSE06": -0.37}}, {"line": "Zn 2p of atom 28", "is": "the nearest metal to an H on metal", "neighbours": "O at 1.95, 2.11 and 2.23 Å; H at 1.73 Å; nearest metal Zn at 2.67 Å", "from_the_defect_Å": 1.66, "in_the_perfect_film": "O at 1.93, 1.94, 2.01 and 2.02 Å; nearest metal In at 3.07 Å", "moved_from_there_Å": 0.38, "initial-state_shift_in_r²SCAN_eV": 0.85, "of_which_the_change_from_the_perfect_film_eV": 0.82, "shift_with_the_hole_eV": {"r²SCAN": 0.21, "LAK": 0.18, "HSE06": 0.18}}, {"line": "Ga 2p of atom 24", "is": "a metal with a share of the trapped electrons", "neighbours": "O at 1.87, 1.89 and 2.01 Å; nearest metal Zn at 2.66 Å", "from_the_defect_Å": 1.46, "in_the_perfect_film": "O at 1.83, 1.83, 1.85 and 1.91 Å; nearest metal Zn at 2.87 Å", "moved_from_there_Å": 0.42, "s_electrons_gained_in_r²SCAN": 0.1, "initial-state_shift_in_r²SCAN_eV": 0.05, "of_which_the_change_from_the_perfect_film_eV": 0.26, "shift_with_the_hole_eV": {"r²SCAN": -0.43, "LAK": -0.42, "HSE06": -0.46}}], "other_atoms_within_4_Å": {"columns": "the atom (and its neighbours), its distance from the defect in Å, its initial-state shift in r²SCAN, and the change in that from the perfect film, in eV", "rows": ["Zn 29 (3 O, was 4 O) 1.70 0.89 0.66", "In 3 (5 O and 1 H, was 5 O) 1.88 -0.56 -0.52", "O 92 (GaZn2) 2.55 -0.47 -0.13", "O 110 (In2Zn2) 2.58 -0.22 -0.14", "O 118 (GaZn3) 2.59 0.34 0.04", "Zn 67 (4 O, was 5 O) 2.61 -0.01 0.10", "O 103 (InGaZn2) 2.68 -0.17 -0.16", "O 91 (InGaZn2) 2.89 -0.35 -0.25", "O 114 (Ga2Zn) 2.94 -0.34 -0.15", "O 93 (InGaZn2) 2.97 0.14 0.04", "O 143 (InZn3) 2.98 -0.10 -0.21", "O 102 (Zn4) 3.01 -0.12 0.25", "O 147 (Ga2Zn) 3.02 -0.26 -0.11", "Zn 56 (4 O) 3.08 -0.09 0.00", "Ga 17 (4 O) 3.08 -0.18 -0.10", "Zn 39 (4 O) 3.20 -0.29 -0.06", "O 126 (GaZn3) 3.22 0.33 0.03", "Zn 52 (4 O, was 5 O) 3.28 0.14 0.23", "O 129 (InZn3) 3.46 -0.31 -0.01", "Zn 51 (4 O) 3.51 -0.26 -0.03", "Ga 11 (4 O) 3.60 -0.06 -0.09", "O 79 (InZn3) 3.65 -0.36 -0.10", "O 111 (Ga2Zn) 3.66 0.45 -0.02", "Zn 44 (5 O) 3.84 -0.19 -0.06", "Zn 30 (4 O) 3.90 0.01 0.00", "O 122 (GaZn2, was GaZn3) 3.93 0.17 -0.29", "O 144 (Ga2Zn) 3.95 -0.23 -0.06", "O 96 (InGaZn) 3.98 -0.26 -0.11"]}, "initial-state_shifts_in_r²SCAN_of_the_cell's_83_O": {"mean_change_from_the_perfect_film_of_the_18_within_4_Å_eV": -0.1, "greatest_eV": {"here": 1.09, "at_the_same_sites_in_the_perfect_film": 1.12}, "number_over_+0.8_eV": {"here": 2, "at_the_same_sites_in_the_perfect_film": 2}}, "rough_addition_to_the_shifts_beside_the_defect_if_it_were_alone,_with_no_background_or_free_carriers,_as_a_point_charge_in_the_film's_calculated_static_permittivity_eV": -0.23, "mean_seconds_for_one_hole_on_16_vCPUs,_with_the_last_two_starting_from_r²SCAN's_orbitals": {"the start in PBEsol": 207, "r²SCAN": 270, "LAK": 331, "HSE06": 2505}, "run_times": ["r²SCAN ground state, with core levels and field gradients, in VASP, 2 runs (154 atoms): 391 to 549 s each on 16 vCPUs (AMD EPYC).", "single points with a core hole in r²SCAN, then LAK, then HSE06, in VASP, 3 runs (154 atoms): 2,750 to 3,856 s each on 16 vCPUs (AMD EPYC, Intel Xeon).", "LAK ground state, with core levels and field gradients, in VASP (154 atoms): 665 s on 16 vCPUs (AMD EPYC).", "HSE06 ground state, with core levels and field gradients, in VASP (154 atoms): 3,150 s on 16 vCPUs (Intel Xeon)."]}